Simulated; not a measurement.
{"formula": "NH4CuPO4·H2O", "space_group": "P2_1/c", "property": "magnetic ground state among collinear orders", "method": {"name": "r²SCAN+U+rVV10 (U = 3 eV on Cu)", "program": "dft", "known_error": "It can choose the wrong order, or give one to a crystal that really has none, and on three antiferromagnets of divalent Cu in our tests, r²SCAN with a U made the strongest coupling 1.3 to 1.9 times the measured one. Its competing phases and elements may have used one too. Put on one zero, their energies agreed within 0.13 meV per atom in nine of ten, but about one magnetic run in fifty ended in another state."}, "notes": ["The moments are spins alone, and a site's is that within a sphere whose radius is about 0.4 of its atom's shortest bond.", "A label such as O2 counts that element's sites, in the structure's order.", "In our tests on ten oxides and oxychlorides of divalent Cu, the gap in r²SCAN with a U missed measured ones by 0.4 eV on average, and was from 1.0 too narrow to 0.4 too wide."], "caution": "Some of these results are doubtful; see the notes after them.", "structure": {"cell": {"a": 8.593, "b": 7.478, "c": 7.318, "beta": 94.64}, "sites": [["N", "4e", 0.0297, 0.2294, 0.0309], ["H", "4e", 0.0311, 0.6789, 0.8947], ["H", "4e", 0.0435, 0.6756, 0.5747], ["H", "4e", 0.0714, 0.1265, 0.1176], ["H", "4e", 0.1245, 0.2113, 0.4792], ["H", "4e", 0.2918, 0.0644, 0.6828], ["H", "4e", 0.2902, 0.5651, 0.3519], ["Cu", "4e", 0.4593, 0.1889, 0.9333], ["P", "4e", 0.3113, 0.5469, 0.8304], ["O", "4e", 0.1395, 0.5514, 0.7563], ["O", "4e", 0.27, 0.0608, 0.8146], ["O", "4e", 0.3313, 0.1059, 0.4756], ["O", "4e", 0.3522, 0.7266, 0.9264], ["O", "4e", 0.4193, 0.504, 0.6781]], "relaxed_in": "r²SCAN+U+rVV10 (U = 3 eV on Cu)", "starting_structure": "a calculated one from the Materials Project"}, "values": {"magnetic_order": "ferrimagnetic", "kind_of_order_is_decided_in_this_method": false, "net_moment_μB_per_formula_unit": 0.5, "magnetisation_T": 0.05, "site_moments_μB": {"Cu": [0.74, -0.74], "O2": [0.03, -0.03], "O3": [0.04, -0.04], "O4": [0.05, -0.05], "O5": [0.04, -0.04]}, "list_of_orders": [{"order": "spins opposed in all of the Cu–Cu pairs at 3.05 Å, half at 3.77 Å and all at 8.51 Å", "energy_meV_per_magnetic_atom": -0.6}, {"order": "spins opposed in all of the Cu–Cu pairs at 3.05 Å, half at 3.77 Å and none at 8.51 Å", "energy_meV_per_magnetic_atom": -0.6}, {"order": "spins opposed in all of the Cu–Cu pairs at 3.05 Å, none at 3.77 Å and none at 8.51 Å", "energy_meV_per_magnetic_atom": -0.3}, {"order": "spins opposed in all of the Cu–Cu pairs at 3.05 Å, none at 3.77 Å and all at 8.51 Å", "energy_meV_per_magnetic_atom": -0.3}, {"order": "the ground state's order (spins opposed in half of the Cu–Cu pairs at 3.05 Å, half at 3.77 Å and half at 8.51 Å)", "energy_meV_per_magnetic_atom": -0.2}, {"order": "parallel spins", "energy_meV_per_magnetic_atom": 0}]}, "ground_state": {"method": "r²SCAN+U+rVV10", "program": "dft", "energy_above_hull_meV_per_atom": 0}, "notes_on_the_results": {"notes": ["By their coarse meshes of k-points, the list's energies can be several meV off.", "The lowest orders that were compared lie within 1 meV per magnetic atom of each other, so in this method the crystal would order only below about 10 K, if at all, unless other pairs of spins couple more strongly.", "The lowest calculated mixture of competing phases rests on the fitted energy of Cu, with which that metal's compounds are usually off by 0.1 eV for each of its atoms, and seldom by over 0.3. Alloys and other metal-rich compounds of Cu are left out in r²SCAN+U+rVV10, and one of them might lower the mixture.", "The magnetic order is undecided, since the lowest states are too close to rank with confidence. One of them has opposed spins and no net moment, and the values are for another. Spins are opposed in half of the Cu–Cu pairs at 3.05 Å and in half at 3.77 Å.", "No state is clearly lower than this one, of those found from 16 collinear starts. The list's distances and energies, per Cu, are from rougher runs with fewer k-points, on the structure relaxed from parallel spins. With the full k-points, and relaxed only where that promised a gain, this state lies 0.2 meV per Cu below parallel spins. Relaxing this order promised next to no gain, so its structure is the one to which the parallel start relaxed. In the rougher runs, an opposed order at −0.3 meV per Cu has a gap in r²SCAN+U+rVV10 that is 0.08 eV wider than parallel spins'. The list leaves out further states, from −0.3 up.", "The electrons with a U may settle in several states, and this is the lowest that a search found in this cell."]}}